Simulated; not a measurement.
{"formula": "Cr2CAs", "space_group": "P6_3/mmc", "property": "optical response and colour of a metal", "method": {"name": "r²SCAN", "program": "dft", "known_error": "In our tests on 21 metals, its reflectance near 633 nm missed the measured one by 4 percentage points in the median, but by 19 to 28 in copper, TiN and AuAl₂, and in an earlier test by 38 in VN."}, "notes": ["The spectrum is that of independent particles, without local fields or spin–orbit coupling. The free electrons' damping isn't calculated, but taken as 0.1 eV. The transitions between bands are smeared by 0.1 eV, and their lifetimes, which would smooth peaks and dips, are left out.", "A reflectance is a flat surface's at normal incidence, and the colour is that of its mirror reflection in daylight. They and ε are means over polarisations. The film is free-standing and has that mean ε, and the sunlight is AM1.5G. The sphere is far smaller than the wavelength, and a value for a range is a mean over photon energy. The dip is the lowest clear local minimum from 390 to 750 nm, and its place is only rough.", "These are the figures of the magnetic order that is given, and can change much with that order. The plasma energy and colour can be far off if the moments are false.", "The lowest plasmon is taken as the first energy at which ε₁ rises through zero with an ε₂ under 2, or under 5 if that zero is sharp. The strongest peak of energy loss can lie far higher. Over 8 eV ε₁ often grazes zero, so the plasmon can be many eV wide, and another zero could have counted. Its energy hasn't been tested against measurement.", "The remaining notes are on the crystal's structure and ground state.", "r²SCAN puts the magnetic metals Cr, Fe and Co too low in energy beside many of their compounds, so one that has been made can seem unstable, most of all where that element is among its competing phases.", "r²SCAN can give a metal moments that are too large, or that the real one lacks, and can choose the wrong order."], "structure": {"cell": {"a": 3.138, "c": 11.201}, "sites": [["Cr", "4f", "1/3", "2/3", 0.589], ["C", "2a", 0, 0, 0], ["As", "2c", "1/3", "2/3", 0.25]], "relaxed_in": "r²SCAN", "starting_structure": "a calculated one from the Open Quantum Materials Database"}, "values": {"unscreened_plasma_energy_of_free_electrons_eV": 2.93, "least_unscreened_plasma_energy_over_polarisations_eV": 2.8, "polarisation_of_plasmon_and_onset": "none, as they are those of the mean ε", "lowest_plasmon_eV": 21.35, "interband_onset_eV": null, "reflectance_percent": {"450 nm": 45, "550 nm": 52, "633 nm": 57, "650 nm": 57}, "permittivity_at_633_nm": {"ε1": 4.1, "ε2": 28}, "dip_in_reflectance": {"wavelength_nm": 430, "reflectance_percent": 44}, "interband_ε2": {"0.5 eV": 31, "0.75 eV": 37, "1 eV": 25, "1.25 eV": 24, "1.5 eV": 23, "2 eV": 26, "3 eV": 17, "5 eV": 11}, "colour_CIELAB": {"L*": 77, "a*": 0, "b*": 7, "C*": 7}, "sunlight_absorbed_by_an_opaque_piece_percent": 47, "daylight_through_a_10_nm_film_percent": 21, "width_of_hyperbolic_range_eV": 0.0, "absorption_of_a_small_sphere_in_water_um2_per_um3": {"400 to 700 nm": 12, "700 to 1350 nm": 3.5}, "mean_interband_ε2_from_800_to_2500_nm": 28}, "ground_state": {"method": "r²SCAN", "program": "dft", "energy_above_hull_meV_per_atom": 71, "magnetic_order": "antiferromagnetic"}, "notes_on_the_results": {"notes": ["The free electrons' plasma energy is 2.93 eV (3.0 across c and 2.8 along c). The mean ε₁ first rises through zero at 0.44 eV, but with an ε₂ of 42 that is too damped to count as a plasmon. The lowest zero that is sharp, or has little loss, is the plasmon at 21.35 eV.", "Up to 8 eV, the mean ε₂ of the transitions between bands has local peaks of 42 at 0.7 eV, 30 at 1.8 eV and 19 at 3.2 eV. It is already over 1 at 0.3 eV, the lowest energy that is looked at, so no onset is given. A clear window, in which it stays under 1 just above the plasmon, is looked for only where the plasmon lies under 5 eV.", "At 633 nm, depending on the polarisation, it reflects 58% across c and 53% along c, a contrast of 5 points.", "The absorption of a small sphere of it in water has no strong, clear peak between 0.5 and 5 eV, but rises to 47 μm² per μm³ by 5 eV. The sphere's plasmon needs ε₁ near −3.5 and a small ε₂.", "From 3.95 eV to 5.43 eV, ε₁ is negative for one polarisation and positive for another, and that is the widest of several such stretches. But to count as hyperbolic it has to be larger in size than ε₂ in both, and no such range is 0.05 eV wide. Within that stretch it comes nearest at 4.36 eV, where ε is −3.1 + 13i across c and 4.0 + 11i along c."]}, "run_times": {"this_property": ["r²SCAN single point with independent-particle optics (8 atoms, 1,280 k-points, 100 bands, k·p interpolation between the k-points, spin-polarised): 3.4 min on 4 vCPUs (Intel Xeon)."]}}